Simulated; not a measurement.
{"formula": "ThOs4As12", "space_group": "Im-3", "property": "quasiparticle band gap", "method": {"name": "G₀W₀ from r²SCAN with the DFT code's correction for the incomplete basis and the self-energy's off-diagonal terms, without phonons or spin–orbit coupling, but for the values that name the coupling", "program": "The DFT code, with the basis correction and the off-diagonal terms from", "known_error": "In our tests on 13 compounds of Ru, Pd, Os, Ir or Pt, G₀W₀ from r²SCAN with the basis correction and the self-energy's diagonal alone missed 8 measured band gaps by 0.1 eV on average (by 13% in the median) and by 0.3 at worst, and was too wide in 5 and too narrow in 3. It lay from 0.12 eV below to 0.54 eV above the 5 measured optical gaps, which excitons can lower, and differed from them by 10% in the median. Spin–orbit coupling was included in those tests."}, "notes": ["For the gap with spin–orbit coupling, each band edge is moved as the coupling moves it in r²SCAN."], "values": {"band_gap_eV": 0.65, "gap_type": "indirect", "valence_top_at": "Γ", "conduction_bottom_at": "N", "least_direct_gap_eV": 1.04, "least_direct_gap_at": "Γ", "numerical_error_eV": 0.26, "quasiparticle_weight_at_valence_top": 0.76, "quasiparticle_weight_at_conduction_bottom": 0.76, "gap_between_the_same_states_in_r²SCAN_eV": 0.58, "gap_between_the_same_states_with_bare_exchange_eV": null, "band_gap_with_spin_orbit_eV": 0.6, "least_direct_gap_with_spin_orbit_eV": 0.85}, "structure": {"cell": {"a": 8.56}, "sites": [["Th", "2a", 0, 0, 0], ["Os", "8c", 0.25, 0.25, 0.25], ["As", "24g", 0, 0.1487, 0.347]], "relaxed_in": "r²SCAN", "starting_structure": "a calculated one from the Materials Project"}, "ground_state": {"method": "r²SCAN", "program": "dft", "energy_above_hull_meV_per_atom": 0, "band_gap_eV": 0.58, "band_gap_with_spin_orbit_eV": 0.53, "magnetic_order": "none"}, "notes_on_the_results": {"notes": ["On 27 k-points, with the screening and the empty bands cut off at 100 eV, G₀W₀'s gap is an unconverged 0.45 eV between the two states that form the edges with the basis correction, but before the bands mix. Extrapolating the mesh, from 8 and 27 points, changes that by 0.00 eV. The DFT code's own correction for the incomplete basis, taken from two further runs on that finer mesh, one without it and one with it and with the program's own choice of bands and screening cutoff, changes it by +0.22 eV. The self-energy's off-diagonal terms, which let the bands mix, are from one more run on that mesh, with more bands, and change the gap by −0.01 eV. An edge lies between the mesh's points, where the correction is interpolated. The numerical error is about ±0.26 eV, mostly from the basis. The basis's share of that error isn't measured for this crystal, but is taken as 40% of the correction, and at least 0.25 eV. That of the mixing is taken as 2% of the gap.", "An edge lies at a k-point that only the coarser mesh has, so the gap with bare exchange isn't given.", "r²SCAN can mix the empty f levels of Th with the d levels, which the off-diagonal terms can undo. For Th the effect of those terms is less sure, and may be overstated.", "The weights Z, the gaps between the same states and any remark on the bands' order are for the states before they mix.", "The compact d and f levels of Os and Th converge very slowly with the basis in GW, so where they form a band edge, the gap rests on the DFT code's correction for that basis, and may be off by a few tenths of an eV. Its accuracy isn't established for Os, where the error may be larger.", "The quasiparticle equation is linearised, but for the off-diagonal terms' effect, which is the difference between its roots with and without them. The weights Z are from the runs without the basis correction.", "The DFT code gives the quasiparticle levels and their correction for the basis, and our own scripts extrapolate them in k-points and interpolate them onto a denser mesh of k-points."]}, "run_times": {"this_property": ["G₀W₀@r²SCAN quasiparticle energies with their ground state (17 atoms, 2×2×2 k-mesh, 840 bands, 100 eV screening cutoff): 37 s on 4 vCPUs (Intel Xeon).", "G₀W₀@r²SCAN quasiparticle energies with their ground state (17 atoms, 3×3×3 k-mesh, 840 bands, 100 eV screening cutoff): 31 s on 16 vCPUs (Intel Xeon).", "r²SCAN single point with band energies (17 atoms, 5×5×5 k-mesh, bands at 3 k-points): 15 s on 4 vCPUs (Intel Xeon).", "G₀W₀@r²SCAN quasiparticle energies without the basis correction, with their ground state (17 atoms, 3×3×3 k-mesh, 840 bands, 100 eV screening cutoff): 35 s on 4 vCPUs (Intel Xeon).", "G₀W₀@r²SCAN quasiparticle energies with the basis correction, with their ground state (17 atoms, 3×3×3 k-mesh, 580 bands, 100 eV screening cutoff): 35 s on 4 vCPUs (Intel Xeon).", "G₀W₀@r²SCAN quasiparticle energies with the basis correction and off-diagonal terms, with their ground state (17 atoms, 3×3×3 k-mesh, 686 bands, 100 eV screening cutoff): 3.1 min on 4 vCPUs (Intel Xeon).", "r²SCAN+SOC single point with band energies (17 atoms, 4×4×4 k-mesh, with a search for the band edges over many further k-points): 25 s on 16 vCPUs (Intel Xeon).", "Together these used 36 vCPU-minutes."]}}